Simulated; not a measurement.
{"formula": "BaCaLa", "space_group": "P4/nmm", "property": "relaxed structure and formation energy", "method": {"name": "r²SCAN", "program": "dft", "known_error": "On alloys and other crystals with few anions or none in our tests, it missed measured formation enthalpies by 0.05 eV per atom and volumes by 1.5% on average. Its competing phases and elements may have used any of our builds. Put on one zero, their energies agreed within 0.13 meV per atom in nine of ten, but about one magnetic run in fifty ended in another state."}, "notes": ["The hull is built from a list of measured and predicted phases of these elements, in the same method. Most of those were relaxed by a learned potential and then loosely by DFT, which in a few left the potential's cell as it was.", "The states at the Fermi level are averaged over about 0.1 eV.", "Our list of phases has no other structure of this formula, so none was compared."], "caution": "Some of these results are doubtful; see the notes after them.", "values": {"formation_energy_eV_per_atom": 0.034, "energy_above_hull_meV_per_atom": 34, "cohesive_energy_eV_per_atom": 2.65, "band_gap_eV": 0.0, "states_at_fermi_level_per_eV_per_atom": 0.98, "unenhanced_sommerfeld_coefficient_mJ_per_K2_per_mol_of_atoms": 2.3, "density_g_per_cm3": 3.6, "volume_Å3_per_atom": 48.58, "magnetic_order": "antiferromagnetic", "kind_of_order_is_decided_in_this_method": true, "net_moment_μB_per_formula_unit": 0.0, "dimensions_of_bonding": 3, "is_polar": false, "nearest_neighbours_Å": {"La–La": 3.71, "Ca–La": 3.93, "Ba–Ba": 4.05}, "neighbours": {"Ba": "8 Ba (4 at 4.05 and 4 at 4.67 Å) and 4 Ca at 4.27 Å [cuboctahedron]", "Ca": "4 La at 3.93 Å, 4 Ca at 4.05 Å and 4 Ba at 4.27 Å [cuboctahedron]", "La": "8 La (4 at 3.71 and 4 at 4.05 Å) and 4 Ca at 3.93 Å [cuboctahedron]"}, "lowest_mixture_of_other_formulas": [{"formula": "Ba", "share_of_atoms": 0.333}, {"formula": "Ca", "share_of_atoms": 0.333}, {"formula": "La", "share_of_atoms": 0.333}], "energy_above_that_mixture_meV_per_atom": 34}, "structure": {"origin_choice": 2, "cell": {"a": 4.05, "c": 17.767}, "sites": [["Ba", "2c", 0.25, 0.25, 0.1038], ["Ca", "2c", 0.25, 0.25, 0.7179], ["La", "2c", 0.25, 0.25, 0.4338]], "relaxed_in": "r²SCAN", "before_relaxation": {"source": "a calculated one from the Alexandria database", "space_group": "Pmmn", "origin_choice": 2, "cell": {"a": 4.178, "b": 4.654, "c": 14.603}, "sites": [["Ba", "2a", 0.25, 0.25, 0.1093], ["Ca", "2a", 0.25, 0.25, 0.7049], ["La", "2a", 0.25, 0.25, 0.4437]]}}, "notes_on_the_results": {"notes": ["DFT reaches this structure both by itself and after a learned potential has taken the relaxation's first steps. No distortion of lower symmetry was looked for, except any that an order of spins or orbitals brings, so the crystal may be unstable against one.", "The crystal's relaxation began in space group Pmmn with 6 atoms in the primitive cell, and ended within 0.03 Å of the higher symmetry of space group P4/nmm.", "The formation energy is relative to bcc Ba, fcc Ca and double hcp La.", "DFT often gives a metal weak moments that the real one lacks, so this one's may not be real."]}, "run_times": {"relaxation_and_ground_state": ["The learned potential PET-MAD, first guess at the structure, which DFT may not use (6 atoms): 15 s on 4 vCPUs (AMD EPYC).", "r²SCAN single point, 20 runs (6 atoms): from 11 s (140 k-points, light settings) to 1.7 min (140 k-points, spin-polarised, light settings) on 4 vCPUs (AMD EPYC), summing to 17 min.", "r²SCAN single point, 17 runs (12 atoms, spin-polarised): from 13 s (64 k-points, light settings) to 78 s (144 k-points) on 16 vCPUs (AMD EPYC), summing to 7.3 min.", "r²SCAN relaxation, 23 runs: from 13 s (6 atoms, 160 k-points, 7 steps) to 3.1 min (12 atoms, 144 k-points, spin-polarised, 5 steps) on 16 vCPUs (AMD EPYC), summing to 32 min.", "r²SCAN relaxation, 2 runs (6 atoms, spin-polarised): 57 s (50 k-points, 3 steps) and 2.1 min (48 k-points, 12 steps) on 4 vCPUs (AMD EPYC).", "r²SCAN relaxation (12 atoms, 80 k-points, spin-polarised, 10 steps): 19 min on 16 vCPUs (AMD EPYC).", "r²SCAN relaxation (12 atoms, 144 k-points, spin-polarised, 2 steps): 6.7 min on 32 vCPUs (AMD EPYC).", "r²SCAN single point (12 atoms, 144 k-points, spin-polarised): 9.5 min on 16 vCPUs (AMD EPYC).", "r²SCAN single point with band energies (12 atoms, 144 k-points, bands at 120 k-points, spin-polarised): 1.9 min on 16 vCPUs (AMD EPYC).", "Together these used 24 vCPU-hours."]}}